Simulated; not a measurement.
{"formula": "Ra2YbB6O12", "space_group": "R-3", "property": "Bader charges", "method": {"name": "r²SCAN, with Bader's analysis of the density", "program": "our DFT code", "known_error": "In our tests on over 100 crystals, our DFT code's and VASP's mean charges of an element differed by 0.01 e in the median, and by about 0.3 e at most, in perchlorates, where our DFT code's match a calculation with all the electrons."}, "notes": ["Sites are numbered by element in the order of the structure's list, and are given only where an element's atoms differ by 0.05 e or more.", "A Bader charge is not an oxidation state: in a salt it's usually smaller, and in an alloy it also counts how the atoms share the space.", "Our own script averages the atoms' charges, and gives any maximum of the density on a bond between two like atoms of a non-metal or metalloid to those atoms.", "Electrons between the atoms, as in an electride, count as an atom's unless the density has a maximum there.", "The values leave out spin–orbit coupling.", "The remaining notes are on the crystal's structure and ground state.", "Nearly all the compounds of Ra from which the hull is built are copies of like elements' compounds, so a missing competing phase is likelier than usual.", "r²SCAN binds trivalent Yb too weakly, by about 0.6 eV for each Yb atom beyond its usual error, and divalent YbCl₂ by 0.4, in our tests against measurement."], "caution": "The crystal's structure or ground state is in some doubt; see the notes after the results.", "values": {"mean_charges_e": {"Ra": 1.71, "Yb": 1.73, "B": 2.41, "O": -1.63}, "charges_of_unlike_sites_e": {"O1": -1.6, "O2": -1.66}, "mean_basin_volumes_Å3": {"Ra": 28.2, "Yb": 14.8, "B": 1.6, "O": 16.0}}, "structure": {"cell": {"a": 7.296, "c": 17.772}, "sites": [["Ra", "6c", 0, 0, 0.2119], ["Yb", "3a", 0, 0, 0], ["B", "18f", 0.0498, 0.216, 0.5845], ["O", "18f", 0.01, 0.7573, 0.086], ["O", "18f", 0.0475, 0.2082, 0.4137]], "relaxed_in": "r²SCAN", "starting_structure": "a guess, made by putting other elements into another crystal's structure, with its cell estimated from like compounds, by learned potentials and a fit to DFT's volumes"}, "ground_state": {"method": "r²SCAN", "program": "our DFT code", "energy_above_hull_meV_per_atom": 0, "magnetic_order": "none"}, "notes_on_the_results": {"notes": ["The remaining notes are on the crystal's structure and ground state.", "r²SCAN puts ytterbium's filled 4f states too high, which often closes a gap. In that functional the crystal's electrons nearly fill whole bands, so the real one may well be a semiconductor.", "Spin–orbit coupling takes the ground state's density of states at the Fermi level from 0.15 to 0.00 per eV per atom."]}, "run_times": {"this_property": ["Our DFT code, r²SCAN single point with Bader charges (21 atoms, 7×7×7 k-mesh): 15 s on 16 vCPUs (AMD EPYC)."]}}